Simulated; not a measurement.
{"formula": "SrPdPuO6", "space_group": "P-31c", "property": "effective masses", "method": {"name": "r²SCAN without spin–orbit coupling or phonons, as the bare bands' conductivity masses, averaged over each edge's carriers at 300 K", "program": "The DFT code and BoltzTraP2 26.3.1"}, "notes": ["A carrier's mass is the harmonic mean over directions.", "The distance to the next band is the least at one k-point, among the states within 0.1 eV of the edge.", "The masses are averaged over magnetic domains.", "The moments are held in their order, which a real crystal may have lost at 300 K. Another order, even of nearly the same energy, can halve or double a heavy mass.", "Values are capped at 50 mₑ. A heavier mass is only rough, and the interpolation's noise can make it far too light.", "In reality an actinide's 5f bands are much changed by spin–orbit coupling and by correlation, which are left out, so the figures for any edge that is made of them are only a rough guide.", "The remaining notes are on the crystal's structure and ground state.", "A partly filled 5f shell has several states in r²SCAN, and a calculation can end in one that is up to 0.1 eV per atom above the lowest, with another gap and another ranking of the magnetic orders.", "r²SCAN puts the filled 5f levels of plutonium too high and the empty ones too low, so the real gap may be much wider than r²SCAN's, as it was by 1.5 to 2 eV in our tests of three dioxides.", "r²SCAN can choose the wrong magnetic order, or give one to a crystal that really has none."], "caution": "Some of these results are doubtful; see the notes after them.", "values": {"electron_mass_mₑ": 32, "electron_masses_by_direction_mₑ": {"in the ab plane": 23, "along c": "over 50"}, "electron_density_of_states_mass_mₑ": 24, "effective_density_of_conduction_states_at_300_K_per_cm3": 3e+21, "distance_to_the_next_conduction_band_of_its_spin_eV": 0.0, "hole_mass_mₑ": 44, "hole_masses_by_direction_mₑ": {"in the ab plane": 30, "along c": "over 50"}, "hole_density_of_states_mass_mₑ": 18, "effective_density_of_valence_states_at_300_K_per_cm3": 2e+21, "distance_to_the_next_valence_band_of_its_spin_eV": 0.0}, "structure": {"cell": {"a": 5.312, "c": 10.962}, "sites": [["Sr", "2b", 0, 0, 0], ["Pd", "2c", "1/3", "2/3", 0.25], ["Pu", "2d", "2/3", "1/3", 0.25], ["O", "12i", -0.0077, 0.3582, 0.6477]], "relaxed_in": "r²SCAN", "starting_structure": "a calculated one from the Alexandria database"}, "ground_state": {"method": "r²SCAN", "program": "dft", "energy_above_hull_meV_per_atom": 69, "magnetic_order": "antiferromagnetic", "kind_of_order_is_decided_in_this_method": false}, "notes_on_the_results": {"notes": ["Electrons: 22.8 mₑ in the ab plane and 170 along c, with a harmonic mean of 32.0. Their density-of-states mass, with all bands and valleys, is 24.3 mₑ. At the edge's own wavevector, the next band of its spin lies 0.03 eV higher. Among the states within 0.1 eV of the edge, that vertical distance falls to zero.", "Holes: 30.3 mₑ in the ab plane and 370 along c, with a harmonic mean of 43.6. Their density-of-states mass, with all bands and valleys, is 18.3 mₑ. At the edge's own wavevector, the next band of its spin lies 0.02 eV lower. Among the states within 0.1 eV of the edge, that vertical distance falls to zero.", "The gap of these bands, 0.86 eV, is well under HSE06's, 2.58, so their edges may be other states than the real ones, or have other shapes.", "The magnetic cell is twice as large as the crystal's primitive cell. That folds the bands, so the next band can be the same one, brought from another wavevector.", "The remaining notes are on the crystal's structure and ground state.", "The ground state's moments on plutonium are the spins alone, without the orbital moments that spin–orbit coupling brings. The real moments on plutonium, and their order, may be quite different, or they may vanish.", "The magnetic order is undecided, since the lowest states are too close to rank with confidence.", "In its magnetic order, a distortion strains the crystal by up to 0.2% and shifts atoms by up to 0.03 Å, which is averaged out in the structure that is given."], "on_the_method": {"known_error": "We have no test on magnets or on bands as narrow as its electrons' and holes', whose masses depend strongly on the functional, and whose real carriers often hop as small polarons."}}, "run_times": {"this_property": ["r²SCAN single point with band energies, 7 runs (36 atoms, 72 k-points, spin-polarised): from 94 s (bands at 1 k-point) to 5.7 min (bands at 160 k-points) on 16 vCPUs, summing to 26 min.", "BoltzTraP2, band interpolation and Boltzmann transport (36 atoms, 20 bands, 125 irreducible k-points): 4 s on 4 vCPUs (AMD EPYC).", "Together these used 6.9 vCPU-hours."]}}